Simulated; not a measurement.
{"title": "HF breaking the Si–C back bond of (*C)₃SiF, on 4H-SiC(0001), with one H on each top Si atom", "sort": "cleavage of a back bond", "process": "chemical etching, by neutral molecules or atoms in a vacuum, with no ions, light or solvent", "equation": "(*C)₃SiF + HF(g) → (*C)₂SiF₂ + *CH", "notation": "A star marks an atom that is bound to the rest of the solid, a dot a dangling bond, and (g) one molecule or atom in the gas.", "surface": "4H-SiC(0001), with one H on each top Si atom. On the reacting Si atom, F took the place of H.", "molecules": ["HF, hydrogen fluoride"], "series": [{"series": "A molecule breaks one of a surface atom's bonds (the etchant: HF; the surface: 4H-SiC(0001), with one H on each top Si atom; the site: 1; the bond: to *C (a back bond); the atom's end groups: F; the atom's bonds to the solid: 3)", "what_changes": "the proton's relay", "here": "none"}, {"series": "A molecule breaks one of a surface atom's bonds (the etchant: HF; the proton's relay: none; the surface: 4H-SiC(0001), with one H on each top Si atom; the site: 1; the bond: to *C (a back bond); the atom's bonds to the solid: 3)", "what_changes": "the atom's end groups", "here": "F"}, {"series": "A molecule breaks one of a surface atom's bonds (the etchant: HF; the proton's relay: none; the atom's end groups: F; the atom's bonds to the solid: 3; the kind of bond: one to the solid)", "what_changes": "the surface and its site, and where an atom has unlike bonds the one that breaks", "here": "4H-SiC(0001), with one H on each top Si atom; site 1; (*C)₃SiF; bond to *C (a back bond)"}, {"series": "A molecule breaks one of a surface atom's bonds (the etchant: HF; the proton's relay: none; the surface: 4H-SiC(0001), with one H on each top Si atom; the site: 1; the atom's end groups at first: F; the kind of bond: one to the solid; the earlier steps' gas: HF)", "what_changes": "the number of earlier steps on that atom", "here": "0, (*C)₃SiF, bond to *C (a back bond)"}], "method": {"slab": "The slab was cut from the bulk crystal, with 4 bilayers and an H-capped back. The lowest bilayer and its H are held. For this record DFT relaxed all but the 36 held atoms of the slab's 120 (Si₄₈C₄₈H₂₃F), in a periodic cell of 10.65 by 10.65 Å at 120° (0.98 nm²) that is 27.5 Å high. The cell's sides and the held atoms' places were set beforehand, with our DFT code, another plane-wave PAW code.", "dft": "Plane-wave PAW DFT in VASP 6.6.1, with a cutoff of 500 eV, the Γ point alone, Gaussian smearing of 0.01 eV and a dipole correction. Each gas is one molecule in a box, at the same cutoff. The PAW datasets are VASP's C_GW_new, F_GW_new, H_GW and Si, whose projectors are applied in real space on slabs. Structures were converged on r²SCAN+rVV10's own forces, to 0.03 eV/Å unless a doubt says otherwise, by our optimiser, in which a learned potential only chooses the next point. Each energy is then a single point from a fresh start, with its total moment held at a whole number. Where a closed shell on a slab had orbitals that polarise easily, or a narrow gap, a start with opposed moments was tried too, and a triplet if that won, if the gap was narrow or, in r²SCAN+rVV10, if one atom had filled and empty levels close together. A molecule with a small gap was tried at other total moments. Other methods began from r²SCAN+rVV10's moments, and on a slab kept an open shell's total. The lowest state is given, and that search can miss a lower one. The values in HSE06-D3(BJ), rev-vdW-DF2 and RPBE are such single points on r²SCAN+rVV10's structures, and not those methods' own minima or saddles. RPBE has no dispersion term, so can put a state that dispersion binds, as it does a large adsorbed molecule, far too high. Short launches in RPBE start each run, seed its spins, and print the charges of r²SCAN+rVV10's orbitals, which they then hold still. Their energies and forces, of which VASP can warn, aren't used. HSE06's exact exchange is on VASP's coarser grid (PRECFOCK = Fast), which by an estimate puts about 1% of such cases off by 0.02 to 0.05 eV, or over 10% of a small value.", "search": "Paths were searched with the potential PET-MAD (PET-MAD-S 1.6, learned from r²SCAN without spin), with D3(BJ) added. From 3 choices of reacting atoms it relaxed 97 poses with the bonds half made, tried to climb from 3 of them to saddles, and drove the bonds from 10 other starts, and found 13 paths, repeats included. 2 of the lowest paths were then tried in DFT. The record gives one that runs downhill from the gas if there is one, and otherwise the lowest, preferring those without side reactions. Each saddle has a negative curvature in DFT, and was followed down on both sides. A lower path, or another reaction altogether, may exist. Any barrier between the gas and the path's start wasn't searched for in DFT. Beside those counts, a second search from 23 new starts, with another learned potential, offered DFT one further path. The path that is given came from it. The lowest product was also sought by a second search, from new starts.", "clusters": "A value “on a cluster” is the slab's in HSE06-D3(BJ), plus the named method's less HSE06-D3(BJ)'s on C6H24F2Si6, which is cut from each structure around the reacting atoms, with H on its 19 cut bonds. A gas is its own cluster. Those runs are PySCF's, all-electron and scalar-relativistic (X2C), with density fitting and no counterpoise correction. The functionals are in x2c-TZVPPall with added diffuse functions, and the VV10 and rVV10 terms are evaluated on densities that were converged without them. Whatever the cluster leaves out, such as most of a molecule's binding by dispersion, stays the hybrid's. As a test of the cut, the change from r²SCAN+rVV10 to HSE06-D3(BJ) in the barrier differs by 0.02 eV between cluster and slab, or 1% of that value. In six steps of deposition, ωB97M-V's values on a cluster lay a mean 0.07 eV (6%) from its values on the whole slab in our DFT code, mostly binding more, and 0.19 eV (25%) for one adsorption.", "zero_point_terms": "They are harmonic, from the vibrations of 12 atoms at and around the reacting bonds, with all the others held. DFT's are from central differences of 0.03 Å, which soften the turning of an X–H, so that a free H₂'s or HF's reads up to about 200i cm⁻¹. "}, "known_errors": ["Where 17 saddles from the same search were set against experiments, mostly for small molecules on silicon and metals, r²SCAN+rVV10's energy from the gas was off by 0.38 eV on average (70% of their mean size), and too low in 16. Against seven measured activation energies of eliminations from silanes, halodisilanes and germanes in the gas, r²SCAN+rVV10 with zero-point terms was off by 0.18 eV on average (8%), and missed our mark on the changes between like reactions (0.28 eV off, or about 100% of their mean size). On those molecules ωB97M-V (7%) and CCSD(T) (5%) met our marks. The highest step of one atom's removal didn't predict the measured activation energies of eight whole etches of Si and SiO₂, and missed our mark. Three of those, all by halogens or their atoms, had a stage for which no path to a stable product was found, and the other five were off by 0.8 eV on average (about 80%). These checks, and any counts of repeated searches, are from calculations in our DFT code, another code. The quickest 26 of 28 steps that were searched afresh in both codes had the same sort of outcome, though in one a search found only a part of the path. Their r²SCAN+rVV10 barriers and other energies differed by a mean 0.018 eV (under 2%), and by at most 0.05 eV but for two reaction energies (0.13 and 0.28 eV), whose searches probably found different products. The other 2 weren't compared.", "In a random 44 steps with a whole barrier, a harder search from another seed moved that by a mean 0.04 eV (3%), and lowered no highest saddle by over 0.05 eV, but in two it found only a barrier 0.3 or 0.5 eV (5 or 48%) higher. Of eight with a partial or stray path, it lowered one by 1.05 eV (75% of those barriers' mean). Of 11 with no barrier, it gave a saddle in one. ", "Energies are electronic ones, extrapolated to no smearing, with no zero-point, thermal or entropy terms and no spin–orbit coupling. They hold for this slab and coverage, and the slab's size wasn't varied for this case."], "reacting_bonds": {"mechanism_searched": "The reacting Si atom gains F, and the C atom from which it parts gains H.", "site_and_mechanism": "directly", "bonds_to_form": ["Si85–F121", "C82–H122"], "bonds_to_break": ["F121–H122", "Si85–C82"]}, "outcome": "One saddle was found on the path.", "values": [{"quantity": "barrier", "definition": "The energy of the saddle less that of the path's start.", "eV": {"r²SCAN+rVV10": 2.53, "HSE06-D3(BJ)": 2.67, "rev-vdW-DF2": 2.52, "RPBE": 2.92, "ωB97M-V on a cluster": 2.66}, "agreement": "The slab's 3 methods with dispersion span 0.15 eV, or 6% of r²SCAN+rVV10's value.", "zero_point_term_to_add_eV": {"r²SCAN+rVV10": -0.09}}, {"quantity": "saddle's energy from the gas", "definition": "The energy of the saddle less that of the reactants apart. It's negative where the saddle lies below the gas's level.", "eV": {"r²SCAN+rVV10": 2.28, "HSE06-D3(BJ)": 2.43, "rev-vdW-DF2": 2.29, "RPBE": 2.84, "ωB97M-V on a cluster": 2.43}, "agreement": "The slab's 3 methods with dispersion agree on the sign, and span 0.15 eV, or 7% of r²SCAN+rVV10's value. RPBE, without dispersion, has the same sign as r²SCAN+rVV10.", "zero_point_term_to_add_eV": {"r²SCAN+rVV10": -0.03}}, {"quantity": "reverse barrier", "definition": "The energy of the saddle less that of the path's end.", "eV": {"r²SCAN+rVV10": 1.53, "HSE06-D3(BJ)": 1.5, "rev-vdW-DF2": 1.41, "RPBE": 1.43, "ωB97M-V on a cluster": 1.62}, "agreement": "The slab's 3 methods with dispersion span 0.12 eV, or 8% of r²SCAN+rVV10's value.", "zero_point_term_to_add_eV": {"r²SCAN+rVV10": -0.15}}, {"quantity": "adsorption energy", "definition": "The energy of the path's start less that of the reactants apart. It's negative where the gas binds, before it reacts. Only places near the reacting sites were searched.", "eV": {"r²SCAN+rVV10": -0.25, "HSE06-D3(BJ)": -0.24, "rev-vdW-DF2": -0.23, "RPBE": -0.08, "ωB97M-V on a cluster": -0.23}, "agreement": "The slab's 3 methods with dispersion agree on the sign, and span 0.02 eV, or 8% of r²SCAN+rVV10's value. RPBE, without dispersion, has the same sign as r²SCAN+rVV10.", "zero_point_term_to_add_eV": {"r²SCAN+rVV10": 0.05}}, {"quantity": "reaction energy", "definition": "The energy of the path's end less that of the reactants apart. It's negative where the step releases energy. The product is the minimum in which this path ends, and may not be the lowest.", "eV": {"r²SCAN+rVV10": 0.75, "HSE06-D3(BJ)": 0.93, "rev-vdW-DF2": 0.89, "RPBE": 1.41, "ωB97M-V on a cluster": 0.81}, "agreement": "The slab's 3 methods with dispersion agree on the sign, and span 0.18 eV, or 24% of r²SCAN+rVV10's value. RPBE, without dispersion, has the same sign as r²SCAN+rVV10.", "zero_point_term_to_add_eV": {"r²SCAN+rVV10": 0.12}}], "rate_constants": {"about": "log₁₀ of rates in s⁻¹ over one saddle at one site, by harmonic transition-state theory. Each takes its method's energies, and r²SCAN+rVV10's quantum vibrations of the atoms that the zero-point terms cover, with those under 50 cm⁻¹ raised to that. The spread is that of the methods with dispersion. It isn't the whole error, since tunnelling, other paths, anharmonic motion and the other atoms' entropy are left out. None is given where a barrier is too low for the theory, or from a molecule that the method binds by under 3kT. They haven't been checked against measurements, and aren't rates of growth or etching.", "tables": [{"of": "From the gas over the saddle. It's for a free site and an ideal gas at 1 Torr, and holds while adsorbed molecules mostly desorb again. None is given where they would mostly fill the site.", "rates": [{"celsius": 25, "log10_per_second": {"r²SCAN+rVV10": -35.2, "HSE06-D3(BJ)": -37.7, "rev-vdW-DF2": -35.4, "RPBE": -44.7, "ωB97M-V on a cluster": -37.7}, "spread_in_decades": 2.5}, {"celsius": 250, "log10_per_second": {"r²SCAN+rVV10": -19.1, "HSE06-D3(BJ)": -20.5, "rev-vdW-DF2": -19.2, "RPBE": -24.5, "ωB97M-V on a cluster": -20.5}, "spread_in_decades": 1.4}, {"celsius": 600, "log10_per_second": {"r²SCAN+rVV10": -10.4, "HSE06-D3(BJ)": -11.2, "rev-vdW-DF2": -10.5, "RPBE": -13.6, "ωB97M-V on a cluster": -11.3}, "spread_in_decades": 0.9}]}, {"of": "From the path's start over the saddle. The molecule can desorb instead, so this doesn't rank gases by how readily they react.", "rates": [{"celsius": 25, "log10_per_second": {"r²SCAN+rVV10": -29.7, "HSE06-D3(BJ)": -32.2, "rev-vdW-DF2": -29.6, "RPBE": null, "ωB97M-V on a cluster": -32.1}, "spread_in_decades": 2.6}, {"celsius": 250, "log10_per_second": {"r²SCAN+rVV10": -12.2, "HSE06-D3(BJ)": -13.6, "rev-vdW-DF2": -12.2, "RPBE": null, "ωB97M-V on a cluster": -13.5}, "spread_in_decades": 1.4}]}, {"of": "Backwards from the path's end over the saddle.", "rates": [{"celsius": 25, "log10_per_second": {"r²SCAN+rVV10": -10.6, "HSE06-D3(BJ)": -10.0, "rev-vdW-DF2": -8.5, "RPBE": -8.8, "ωB97M-V on a cluster": -12.0}, "spread_in_decades": 3.5}, {"celsius": 250, "log10_per_second": {"r²SCAN+rVV10": -0.4, "HSE06-D3(BJ)": -0.1, "rev-vdW-DF2": 0.8, "RPBE": 0.6, "ωB97M-V on a cluster": -1.2}, "spread_in_decades": 2.0}, {"celsius": 600, "log10_per_second": {"r²SCAN+rVV10": 5.1, "HSE06-D3(BJ)": 5.3, "rev-vdW-DF2": 5.8, "RPBE": 5.7, "ωB97M-V on a cluster": 4.6}, "spread_in_decades": 1.2}]}]}, "notes": ["A separate search over sites and conformers found no product of this equation alone that lies more than 0.05 eV below this path's."], "states": {"about": "All of these are r²SCAN+rVV10's, unless a key names another method. An atom's number is its place in the cell, and a bonded neighbour is any atom within about 1.3 times the sum of the covalent radii, which at a saddle can be a mere contact. Energies count from the surface before the step, with any arriving gas far away. An imaginary wavenumber is from DFT's curvature along a direction that the optimiser's model gave, so its size is roughly a lower limit. Stiff vibrations are the harmonic ones above 1300 cm⁻¹, of the atoms around the reacting bonds alone. A slab's gap and edges are those of the whole thin slab at its k-points, surface states and underside included, so they aren't the material's own. Where a molecule has no bound empty level, its LUMO is a state of its box. The dipole is the whole cell's, and is positive where its positive end is on top. Bader's charges are from VASP's smooth valence density, in basins that critic2 found, and in tests lay up to 0.23 e from those of our DFT code (about 6% of Si's, and 10% of H's). ", "in_order": [{"state": "the surface before the step", "is": "a minimum", "lengths_Å": {"Si85–C82": 1.86}, "stiff_vibrations_per_cm": [2187, 2193], "bonded_neighbours_Å": {"C82": "Si85 1.86, Si96 1.88, Si94 1.88, Si70 1.90", "Si85": "F120 1.61, C82 1.86, C73 1.86, C83 1.86"}, "bader_charges_e": {"C82": -2.76, "Si85": 2.92}, "gap_eV": {"r²SCAN+rVV10": 2.82, "HSE06-D3(BJ)": 3.42}, "band_edges_from_the_vacuum_eV": {"r²SCAN+rVV10": {"highest_filled": -6.31, "lowest_empty": -3.49}, "HSE06-D3(BJ)": {"highest_filled": -6.71, "lowest_empty": -3.29}}, "dipole_e_Å": -1.14}, {"state": "the arriving gas", "is": "a molecule of HF", "lengths_Å": {"F121–H122": 0.92}, "stiff_vibrations_per_cm": [4055], "bonded_neighbours_Å": {"F121": "H122 0.92", "H122": "F121 0.92"}, "bader_charges_e": {"F121": -0.77, "H122": 0.77}, "homo_lumo_gap_eV": {"r²SCAN+rVV10": 9.72, "HSE06-D3(BJ)": 10.73}}, {"state": "the path's start", "is": "a minimum", "energy_eV": -0.25, "lengths_Å": {"Si85–F121": 4.07, "C82–H122": 3.65, "F121–H122": 0.93, "Si85–C82": 1.86}, "stiff_vibrations_per_cm": [2199, 2204, 3874], "bonded_neighbours_Å": {"C82": "Si85 1.86, Si94 1.89, Si96 1.89, Si70 1.90", "Si85": "F120 1.63, C73 1.86, C83 1.86, C82 1.86", "F121": "H122 0.93", "H122": "F121 0.93"}, "bader_charges_e": {"C82": -2.76, "Si85": 2.91, "F121": -0.79, "H122": 0.77, "sum over the atoms from the gas": -0.02}, "gap_eV": {"r²SCAN+rVV10": 2.82, "HSE06-D3(BJ)": 3.42}, "dipole_e_Å": -1.43}, {"state": "the saddle", "is": "a saddle", "energy_eV": 2.28, "lengths_Å": {"Si85–F121": 1.86, "C82–H122": 1.38, "F121–H122": 1.13, "Si85–C82": 2.15}, "angles_deg": {"H122–F121–Si85": 77, "C82–Si85–F121": 74, "F121–H122–C82": 147, "Si85–C82–H122": 62}, "imaginary_wavenumber_per_cm": 765, "stiff_vibrations_per_cm": [1594, 2184, 2190], "bonded_neighbours_Å": {"C82": "H122 1.38, Si94 1.91, Si96 1.91, Si70 1.93, Si85 2.15", "Si85": "F120 1.67, F121 1.86, C73 1.87, C83 1.87, C82 2.15", "F121": "H122 1.13, Si85 1.86", "H122": "F121 1.13, C82 1.38"}, "bader_charges_e": {"C82": -2.6, "Si85": 2.9, "F121": -0.79, "H122": 0.56, "sum over the atoms from the gas": -0.24}, "gap_eV": {"r²SCAN+rVV10": 2.79, "HSE06-D3(BJ)": 3.39}, "dipole_e_Å": -1.16}, {"state": "the path's end", "is": "a minimum", "energy_eV": 0.75, "lengths_Å": {"Si85–F121": 1.6, "C82–H122": 1.08, "F121–H122": 2.15, "Si85–C82": 2.87}, "stiff_vibrations_per_cm": [2213, 2219, 3197], "bonded_neighbours_Å": {"C82": "H122 1.08, Si70 1.85, Si96 1.86, Si94 1.86", "Si85": "F121 1.60, F120 1.61, C83 1.87, C73 1.87, H122 1.89", "F121": "Si85 1.60", "H122": "C82 1.08, Si85 1.89"}, "bader_charges_e": {"C82": -1.99, "Si85": 2.98, "F121": -0.85, "H122": -0.13, "sum over the atoms from the gas": -0.99}, "gap_eV": {"r²SCAN+rVV10": 2.78, "HSE06-D3(BJ)": 3.38}, "dipole_e_Å": -1.17, "other_bonds_since_the_reactants": "Si85–H122 formed"}]}, "structures": {"about": "Positions in Å of the reacting groups and the atoms that hold them, with the vacuum along +z. The minima and saddles are r²SCAN+rVV10's. The slab is periodic in its plane, so two bonded atoms may be printed a cell apart.", "the path's start": "Si70 7.10 3.07 12.76; C73 9.76 4.61 14.65; C82 7.10 3.08 14.66; C83 7.10 6.15 14.65; Si85 7.99 4.61 15.21; Si94 5.32 3.08 15.28; Si96 7.99 1.53 15.28; F120 8.00 4.63 16.84; F121 7.15 3.09 18.88; H122 7.47 3.67 18.24", "the saddle": "Si70 7.11 3.08 12.81; C73 9.79 4.62 14.69; C82 7.10 3.07 14.74; C83 7.09 6.18 14.69; Si85 8.11 4.82 15.47; Si94 5.25 3.06 15.24; Si96 8.01 1.47 15.24; F120 8.66 5.77 16.73; F121 7.56 3.87 16.97; H122 7.19 3.23 16.10", "the path's end": "Si70 7.07 3.01 12.69; C73 9.79 4.68 14.80; C82 7.00 2.90 14.53; C83 7.15 6.21 14.80; Si85 8.28 5.13 15.81; Si94 5.29 3.06 15.25; Si96 7.99 1.50 15.25; F120 8.81 6.04 17.03; F121 7.65 4.04 16.80; H122 7.53 3.82 14.67"}, "notes_on_the_results": {"doubts": ["It ends on a hexagonally stacked bilayer, which is one of this polytype's two sorts of terrace."]}, "run_times": ["search for the step's paths with the learned potential PET-MAD and D3(BJ) (122 atoms): 2,103 s on 16 vCPUs (AMD EPYC).", "starts for a second search with the learned potential PET-MAD and D3(BJ) (122 atoms): 210 s on 8 vCPUs (AMD EPYC).", "searches for saddles and their ends with a learned potential, and not DFT (122 atoms): 22 s on one shared H100.", "single points on a second search's paths with the learned potential PET-MAD and D3(BJ) (122 atoms): 46 s on 4 vCPUs (AMD EPYC).", "search for the lowest product with the learned potential PET-MAD and D3(BJ) (122 atoms): 381 s on 16 vCPUs (AMD EPYC).", "first guesses at the step's saddles with the learned potential PET-MAD and D3(BJ) (122 atoms): 212 s on 16 vCPUs (AMD EPYC).", "relaxations with a learned potential, and not DFT (122 atoms): 20 s on one shared H100.", "checks of the proposed structures with the learned potential PET-MAD and D3(BJ) (122 atoms): 32 s on 8 vCPUs (AMD EPYC).", "single points of a molecule or a capped cluster in HSE06-D3(BJ), ωB97M-V, r²SCAN+rVV10, in a triple-zeta basis, in PySCF, 4 runs (36 to 38 atoms): 422 to 571 s each on 16 vCPUs (AMD EPYC).", "single points of a molecule or a capped cluster in HSE06-D3(BJ), ωB97M-V, r²SCAN+rVV10, in a triple-zeta basis, in PySCF (2 atoms): 10 s on 8 vCPUs (AMD EPYC)."]}